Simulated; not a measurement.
{"formula": "Y3Au8Al3", "space_group": "C2/m", "property": "Bader charges", "method": {"name": "r²SCAN, with Bader's analysis of the density", "program": "our DFT code", "known_error": "In our tests on over 100 crystals, our DFT code's and VASP's mean charges of an element differed by 0.01 e in the median, and by about 0.3 e at most, in perchlorates, where our DFT code's match a calculation with all the electrons."}, "notes": ["Sites are numbered by element in the order of the structure's list, and are given only where an element's atoms differ by 0.05 e or more.", "A Bader charge is not an oxidation state: in a salt it's usually smaller, and in an alloy it also counts how the atoms share the space.", "Our own script averages the atoms' charges, and gives any maximum of the density on a bond between two like atoms of a non-metal or metalloid to those atoms.", "Electrons between the atoms, as in an electride, count as an atom's unless the density has a maximum there.", "The values leave out spin–orbit coupling."], "structure": {"cell": {"a": 16.08, "b": 4.562, "c": 8.918, "beta": 123.18}, "sites": [["Y", "2a", 0, 0, 0], ["Y", "4i", 0.2931, 0, 0.2703], ["Au", "4i", 0.1293, 0, 0.8413], ["Au", "4i", 0.1402, 0, 0.4288], ["Au", "4i", 0.3505, 0, 0.9616], ["Au", "4i", 0.492, 0, 0.6588], ["Al", "2c", 0, 0, 0.5], ["Al", "4i", 0.3313, 0, 0.6683]], "relaxed_in": "r²SCAN", "starting_structure": "a calculated one from the Alexandria database"}, "values": {"mean_charges_e": {"Y": 1.84, "Au": -1.39, "Al": 1.85}, "charges_of_unlike_sites_e": {"Au1": -1.03, "Au2": -2.05, "Au3": -1.4, "Au4": -1.07, "Al1": 1.91, "Al2": 1.82}, "mean_basin_volumes_Å3": {"Y": 15.3, "Au": 25.8, "Al": 7.2}}, "ground_state": {"method": "r²SCAN", "program": "our DFT code", "energy_above_hull_meV_per_atom": 5, "magnetic_order": "none"}, "run_times": {"this_property": ["Our DFT code, r²SCAN single point with Bader charges (14 atoms, 324 k-points): 19 s on 16 vCPUs (AMD EPYC)."]}}